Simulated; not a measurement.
{"formula": "Rb2Li2TiS4", "space_group": "P4_2/mcm", "property": "spin–orbit splittings at the band edges", "method": {"name": "r²SCAN with spin–orbit coupling", "program": "dft", "known_error": "In our tests on 11 semiconductors with no atom heavier than tellurium, r²SCAN's split-off energies were typically 5% under the measured ones (in Carrier and Wei, arXiv:cond-mat/0403409), while its gaps are usually too narrow, and its spin splittings have had only one test against measurement (Sakano et al., arXiv:1205.3005)."}, "notes": ["The bands, and so the gap, were made self-consistent with spin–orbit coupling, with no atom moved.", "The crystal has an inversion, which with time reversal keeps every level twofold, so no band's spins are split.", "The remaining notes are on the crystal's structure and ground state.", "The gap in r²SCAN+rVV10 is typically 20 to 30% too narrow, by our tests."], "values": {"r²SCAN_gap_without_the_coupling_eV": 2.56, "r²SCAN_gap_with_the_coupling_eV": 2.56, "valence_top_at": "X", "conduction_bottom_at": "Γ", "valence_spin_splitting_meV": 0, "valence_spin_splitting_coefficient_α_eV_Å": 0, "conduction_spin_splitting_meV": 0, "conduction_spin_splitting_coefficient_α_eV_Å": 0}, "structure": {"cell": {"a": 5.869, "c": 12.936}, "sites": [["Rb", "4i", 0.2677, 0.2677, 0], ["Li", "4e", 0, 0.5, 0.25], ["Ti", "2b", 0, 0, 0.25], ["S", "8o", 0.2245, 0.2245, 0.3483]], "relaxed_in": "r²SCAN+rVV10", "starting_structure": "a guess, made by putting other elements into another crystal's structure, and relaxing or resizing it with learned potentials"}, "ground_state": {"method": "r²SCAN+rVV10", "program": "dft", "energy_above_hull_meV_per_atom": 0, "magnetic_order": "none"}, "notes_on_the_results": {"notes": ["Without the coupling, neither edge is a threefold level that lies clear of the other bands, so no split-off energy is given."]}, "run_times": {"this_property": ["r²SCAN single point, 2 runs (18 atoms): 18 s (32 k-points) and 18 s (100 k-points) on 4 vCPUs (Intel Xeon).", "r²SCAN single point with band energies (18 atoms, 32 k-points, bands at 25 k-points): 12 s on 16 vCPUs (Intel Xeon).", "r²SCAN single point with band energies (18 atoms, 32 k-points, bands at 7 k-points): 13 s on 4 vCPUs (Intel Xeon).", "r²SCAN+SOC single point with band energies (18 atoms, 32 k-points, with a search for the band edges over many further k-points): 19 s on 16 vCPUs (Intel Xeon).", "Together these used 12 vCPU-minutes."]}}